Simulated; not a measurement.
{"formula": "Tl2GaAlS4", "space_group": "I-4", "property": "refractive index and optical absorption", "method": {"name": "r²SCAN with spin–orbit coupling, by independent particles, with the shift that would give HSE06's gap without the coupling, and without excitons, local fields or phonons", "program": "dft", "known_error": "In our tests it missed 15 measured gaps of compounds of Tl, Pb or Bi by 0.4 eV on average, mostly too low, and eight refractive indices were 4% too high."}, "notes": ["Each transition is smeared by 0.1 eV, which limits how well an onset is placed.", "The remaining notes are on the crystal's structure and ground state.", "The gap in r²SCAN+rVV10 is typically 20 to 30% too narrow, by our tests.", "With spin–orbit coupling a gap in r²SCAN+rVV10 is usually too narrow, so it needn't be nearer the real one than the gap without."], "caution": "Some of these results are doubtful; see the notes after them.", "structure": {"cell": {"a": 6.937, "c": 8.154}, "sites": [["Tl", "2a", 0, 0, 0], ["Tl", "2c", 0, 0.5, 0.25], ["Ga", "2b", 0, 0, 0.5], ["Al", "2d", 0, 0.5, 0.75], ["S", "8g", 0.1511, 0.2505, 0.6277]], "relaxed_in": "r²SCAN+rVV10", "starting_structure": "a calculated one from the Alexandria database"}, "values": {"refractive_index_at_long_wavelengths": 2.54, "electronic_permittivity": 6.43, "refractive_index_at_589_nm": 2.73, "refractive_index_at_589_nm_by_polarisation": {"across c": 2.81, "along c": 2.56}, "birefringence_at_long_wavelengths": 0.211, "birefringence_at_589_nm": 0.252, "abbe_number": null, "onset_of_direct_absorption_at_1_per_μm_eV": 2.85, "onset_above_band_gap_eV": 0.43, "onset_of_direct_absorption_at_10_per_μm_eV": 3.43, "direct_absorption_at_589_nm_per_μm": 0, "efficiency_of_an_ideal_solar_cell_0.5_μm_thick_by_direct_absorption_percent": 5.4}, "ground_state": {"method": "r²SCAN+rVV10", "program": "dft", "energy_above_hull_meV_per_atom": 60, "magnetic_order": "none"}, "notes_on_the_results": {"notes": ["Every transition is moved up by 0.37 eV, which without the coupling would make the least direct gap 3.20 eV, as in HSE06. The coupling narrows r²SCAN's least direct gap by 0.42 eV, to 2.40 eV, which the shift makes 2.77 eV. It narrows r²SCAN's band gap by 0.42 eV, and the same change turns the 2.84 eV in HSE06 into 2.42 eV.", "Some polarisation reaches 1 per μm at 2.81 eV, and at 3.03 eV all of them do, a spread of 0.21 eV. By axis, it is first reached at 2.81 eV across c and 3.03 eV along c.", "Up to 10 eV, the mean ε₂, smoothed by 0.1 eV, has peaks of 9.6 at 4.6 eV and 9.4 at 5.8 eV.", "The mean index rises by 0.1819 from 656 to 486 nm, for an Abbe number of 9.5, which doesn't count, since with phonons the crystal would absorb some of that light across its indirect gap.", "Sunlight (AM1.5G) offers 7.3 mA/cm² above the band gap of 2.42 eV, of which a film 500 nm thick on a mirror, with no reflection at its front, absorbs 2.8 by direct transitions. With only the radiative loss of a perfect absorber with that gap, a film's efficiency would be 5.4%. With so indirect a gap a real film also absorbs with a phonon's help, as silicon does, and could be far more efficient.", "Without the coupling, by the same functional and shift, absorption would reach 1 per μm at 3.23 eV, which is 0.39 eV above its band gap of 2.84 eV; the spread between polarisations would be 0.16 eV; the index at 589 nm would be 2.67; the Abbe number would be 11.5; a film's efficiency would be 2.2%."]}, "run_times": {"this_property": ["r²SCAN single point, 2 runs (8 atoms): 8 s (4×4×4 k-mesh) and 11 s (192 k-points) on 4 vCPUs (Intel Xeon).", "r²SCAN single point with band energies, 4 runs (8 atoms, 4×4×4 k-mesh): from 10 s (bands at 15 k-points) to 14 s (bands at 40 k-points) on 4 vCPUs (Intel Xeon), summing to 50 s.", "HSE06 single point with band energies (8 atoms, 4×4×4 k-mesh, bands at 4 k-points): 25 s on 16 vCPUs (Intel Xeon).", "r²SCAN+SOC single point with band energies (8 atoms, 4×4×4 k-mesh, with a search for the band edges over many further k-points): 21 s on 16 vCPUs (Intel Xeon).", "r²SCAN+SOC single point with independent-particle optics (8 atoms, 108 k-points, 6,912-point k-mesh for the optics, 140 bands): 5.5 min on 16 vCPUs (AMD EPYC).", "r²SCAN single point with independent-particle optics (8 atoms, 108 k-points, 6,912-point k-mesh for the optics, 70 bands): 1.9 min on 16 vCPUs (Intel Xeon).", "r²SCAN single point with independent-particle optics (8 atoms, 96 k-points, 48-point k-mesh for the optics, 70 bands, k·p interpolation between the k-points): 35 s on 4 vCPUs (Intel Xeon).", "Together these used 2.3 vCPU-hours."]}}